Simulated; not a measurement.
{"formula": "Li5Fe3Sn2O10", "space_group": "P-1", "property": "refractive index and optical absorption", "method": {"name": "r²SCAN+U by independent particles, moved to HSE06's gap, without excitons, local fields, phonons or spin–orbit coupling", "program": "dft", "known_error": "We have no test on magnets, and in our tests on 54 other crystals with direct gaps over 1.2 eV, it missed the refractive index measured below the gap by 3% on average."}, "notes": ["In a magnet one shift for all transitions is crude, and those within an ion's own shell, which colour many such crystals, are missing.", "The onsets share the error of HSE06's gap. In our tests on 44 magnetic insulators of 3d metals, HSE06 missed the measured gap, mostly an edge of absorption, by 0.7 eV on average, and was usually too wide.", "The remaining notes are on the crystal's structure and ground state.", "In our tests on oxides, the gap in r²SCAN with a U missed measured ones by 0.5 eV on average, and was about as often too wide as too narrow.", "r²SCAN+U can choose the wrong magnetic order, or give one to a crystal that really has none."], "caution": "Some of these results are doubtful; see the notes after them.", "structure": {"cell": {"a": 5.147, "b": 5.294, "c": 7.991, "alpha": 71.97, "beta": 71.96, "gamma": 80.43}, "sites": [["Li", "1a", 0, 0, 0], ["Li", "2i", 0.4927, 0.9104, 0.7053], ["Li", "2i", 0.4959, 0.7386, 0.0859], ["Fe", "1h", 0.5, 0.5, 0.5], ["Fe", "2i", 0.0083, 0.809, 0.3912], ["Sn", "2i", 0.0069, 0.3979, 0.1982], ["O", "2i", 0.228, 0.6443, 0.9616], ["O", "2i", 0.2362, 0.0548, 0.1623], ["O", "2i", 0.239, 0.4359, 0.3612], ["O", "2i", 0.254, 0.8251, 0.5642], ["O", "2i", 0.2619, 0.2828, 0.7358]], "relaxed_in": "r²SCAN+U (U = 2.5 eV on Fe)", "starting_structure": "a calculated one from the Materials Project"}, "values": {"refractive_index_at_long_wavelengths": 2.04, "electronic_permittivity": 4.16, "refractive_index_at_589_nm": 1.86, "refractive_index_at_589_nm_by_polarisation": {"at 18° from a": 1.54, "at 44° from b": 1.94, "at 34° from c": 2.07}, "birefringence_at_long_wavelengths": 0.144, "birefringence_at_589_nm": 0.528, "abbe_number": null, "onset_of_direct_absorption_at_1_per_μm_eV": 1.71, "onset_above_band_gap_eV": 0.06, "onset_of_direct_absorption_at_10_per_μm_eV": 1.71, "direct_absorption_at_589_nm_per_μm": 0.46, "efficiency_of_an_ideal_solar_cell_0.5_μm_thick_by_direct_absorption_percent": 16.7}, "ground_state": {"method": "r²SCAN+U", "program": "dft", "energy_above_hull_meV_per_atom": 25, "magnetic_order": "antiferromagnetic"}, "notes_on_the_results": {"notes": ["Every transition is moved up by 0.51 eV, which makes the least direct gap 1.71 eV, as in HSE06. The band gap in HSE06 is 1.65 eV, and without phonons nothing is absorbed between the two.", "The transition across r²SCAN+U's least direct gap is weak: its Kane energy 2|p|²/m is 0.05 eV, as a mean over polarisations. No transition at that point up to 3.0 eV higher has a mean Kane energy of 1 eV. But absorption is strong just above that gap, so the transition across the least direct gap doesn't describe the edge.", "Some polarisation reaches 1 per μm at 1.71 eV, and each has done so by 2.44 eV. But they don't all reach it at once until 3.90 eV.", "Up to 9 eV, the mean ε₂, smoothed by 0.1 eV, has peaks of 0.31 at 2.8 eV, 1.8 at 4.0 eV and 3.2 at 7.5 eV.", "Light of 589 nm lies above the direct gap, so the index there is the real part of a complex one, which we haven't tested and which can change fast with the wavelength. The mean index rises by 0.3004 from 656 to 486 nm, for an Abbe number of 2.9, which doesn't count, since the crystal absorbs at or near those wavelengths.", "Sunlight (AM1.5G) offers 24.1 mA/cm² above the band gap of 1.65 eV, of which a film 500 nm thick on a mirror, with no reflection at its front, absorbs 13.6 by direct transitions. With only the radiative loss of a perfect absorber with that gap, a film's efficiency would be 16.7%.", "The remaining notes are on the crystal's structure and ground state.", "The lowest calculated mixture of competing phases rests on the fitted energy of Fe, with which that metal's compounds are usually off by 0.1 eV for each of its atoms, and seldom by over 0.3. Alloys and other metal-rich compounds of Fe are left out in r²SCAN+U, and one of them might lower the mixture."]}, "run_times": {"this_property": ["HSE06 single point with band energies, 2 runs (40 atoms, 24 k-points, bands at 5 k-points, spin-polarised): 1.7 to 3.8 min each on 16 vCPUs.", "PBEsol+U single point, 2 runs (40 atoms, 8 k-points, spin-polarised): 12 to 32 s each on 4 vCPUs (Intel Xeon).", "PBEsol+U search for the lowest filling of the orbitals (40 atoms, 8 k-points, spin-polarised, light settings): 2.3 min on 4 vCPUs (Intel Xeon).", "r²SCAN+U single point with independent-particle optics (40 atoms, 120 k-points, 60-point k-mesh for the optics, 277 bands, k·p interpolation between the k-points, spin-polarised): 90 s on 16 vCPUs (AMD EPYC).", "r²SCAN+U single point with independent-particle optics (40 atoms, 120 k-points, 1 k-point for the optics, 78 empty bands, spin-polarised): 3.0 min on 16 vCPUs (Intel Xeon).", "Together these used 2.9 vCPU-hours."]}}